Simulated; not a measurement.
{"formula": "Y2O3", "space_group": "Ia-3", "property": "an insulator's gap by GW with its levels iterated, and r²SCAN's screening held", "method": {"name": "evGW₀, starting from the crystal as relaxed in r²SCAN", "program": "VASP 6.6.1; our DFT code", "as_run": ["evGW₀, by VASP on top of our DFT code's G₀W₀, on the structure that r²SCAN relaxed in our DFT code, without spin–orbit coupling or phonons. The levels in G are iterated, while the orbitals and the screening stay r²SCAN's."], "by_quantity": ["band gap, least direct gap: evGW₀"], "in_general": "The quasiparticle levels are put back into the Green's function until they reproduce themselves, while the orbitals and the screening stay r²SCAN's. That suits s and p semiconductors, and fails where r²SCAN's bands are poor. Spin–orbit coupling and phonons are left out. On nine simple solids it missed measured gaps, with phonons' effect removed, by 0.1 eV on average and 0.4 at worst. Our DFT code calculates the first step and VASP the further cycles. Our own scripts extrapolate the first step in plane waves and k-points, add the cycles' change, and interpolate onto denser bands."}, "notes": ["evGW₀, by VASP on top of our DFT code's G₀W₀, on the structure that r²SCAN relaxed in our DFT code, without spin–orbit coupling or phonons. The levels in G are iterated, while the orbitals and the screening stay r²SCAN's."], "structure": {"cell": {"a": 10.61}, "sites": [["Y", "8a", 0, 0, 0], ["Y", "24d", 0.2825, 0, 0.25], ["O", "48e", 0.0983, 0.1408, 0.6299]], "relaxed_in": "r²SCAN", "starting_structure": "a measured one from the Crystallography Open Database"}, "values": {"band_gap_by_evGW₀_in_eV": 6.44, "least_direct_gap_by_evGW₀_in_eV": 6.46}, "notes_on_the_results": {"notes": ["Band gap by evGW₀: 6.44 eV, indirect, from H to Γ. The least direct gap is 6.46 eV, at Γ. Other k-points, in another valley or along a flat band, lie so near an edge in energy that whether the gap is direct is too close to tell.", "Between the two edge states r²SCAN gives a gap of 4.69 eV, one step of GW from it gives 6.21 and evGW₀ gives 6.44.", "One step keeps only the share Z of the correction, 0.77 at the top and 0.84 at the bottom, and iterating the levels restores part of the rest.", "Convergence: the first step is our DFT code's, extrapolated in its k-mesh and basis, with a remainder that is fitted to higher cutoffs in small cells. What the cycles add to it is VASP's, on 2 k-points with the screening cut off at 100 eV. The numerical error is about ±0.12 eV, its largest part from the first step's extrapolations."], "on_the_method": {"caveats": ["The numerical error is about ±0.12 eV, its largest part from the first step's extrapolations."], "uncertainty_of_the_calculation": {"band gap": "0.12 eV"}}}, "run_times": {"this_calculation": ["Our DFT code, G₀W₀@r²SCAN quasiparticle energies with their ground state, 2 runs (40 atoms, 1,516 bands, 100 eV screening cutoff): 4.0 min (1 k-point) and 12 min (2 k-points) on 4 vCPUs (AMD EPYC).", "Our DFT code, G₀W₀@r²SCAN quasiparticle energies with their ground state, 3 runs (40 atoms): from 4.7 min (1 k-point, 1,619 bands, 105 eV screening cutoff) to 13 min (2×2×2 k-mesh, 1,516 bands, 100 eV screening cutoff) on 16 vCPUs, summing to 24 min.", "Our DFT code, G₀W₀@r²SCAN quasiparticle energies with their ground state (40 atoms, 1 k-point, 5,845 bands, 260 eV screening cutoff): 20 min on 60 vCPUs (AMD EPYC)."]}}